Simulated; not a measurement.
{"formula": "Cr3Zn2N", "space_group": "P4_132", "property": "magnetic moments under pressure", "method": {"name": "r²SCAN, from cells of slightly less and more volume with the shape and atoms relaxed, at 0 K", "program": "dft", "known_error": "In our tests of r²SCAN on three strongly magnetic metals, the net moment's fall with pressure was within 12% of the measured one in two of them, but three times too small in YFe₂, and in 29 crystals whose d ln m/d ln V was 1 or more, another meta-GGA found no magnetic order in half, and typically differed by a factor of two in the rest."}, "notes": ["r²SCAN can give V, Cr or Mn moments that are too large, or that the real metal lacks, and may then make it far too soft. In one test, on ten metals in which a third or more of the atoms were of those elements and had at least 1 μB, three bulk moduli were 24 to 43% below the measured ones, and the rest within 18%.", "The remaining notes are on the crystal's structure and ground state.", "r²SCAN can give a metal moments that are too large, or that the real one lacks, and can choose the wrong order.", "r²SCAN puts the magnetic metals Cr, Fe and Co too low in energy beside many of their compounds, so this crystal's energy above the hull may be too high."], "caution": "The crystal's structure or ground state is in some doubt; see the notes after the results.", "values": {"log_moment_slope_with_log_volume": 1.07, "hydrostatic_bulk_modulus_GPa": 129}, "structure": {"cell": {"a": 6.611}, "sites": [["Cr", "12d", 0.125, 0.2108, 0.4608], ["Zn", "8c", 0.0724, 0.0724, 0.0724], ["N", "4a", 0.375, 0.375, 0.375]], "relaxed_in": "r²SCAN", "starting_structure": "a guess, made by putting other elements into another crystal's structure, and relaxing or resizing it with learned potentials"}, "ground_state": {"method": "r²SCAN", "program": "dft", "energy_above_hull_meV_per_atom": 75, "magnetic_order": "ferrimagnetic", "kind_of_order_is_decided_in_this_method": false}, "notes_on_the_results": {"notes": ["With 2% less and more volume (steps of 0.02 in ln V), and the shape and atoms relaxed, in the same magnetic order, the pressure changes by +2.68 and −2.46 GPa, which is a bulk modulus of 129 GPa.", "The integral of the spin density's size, which is 1.60 μB per atom, changes by −2.20% when squeezed and by +2.07% when stretched, so d ln m/d ln V is 1.07. The net moment changes by −0.029 and +0.024 μB per formula unit.", "The remaining notes are on the crystal's structure and ground state.", "The magnetic order is undecided, since the lowest states are too close to rank with confidence.", "A non-collinear magnetic order, of which none was calculated, is likely to be lower.", "In its magnetic order, a distortion strains the crystal by up to 0.5% and shifts atoms by up to 0.07 Å, which is averaged out in the structure that is given."]}, "run_times": {"this_property": ["r²SCAN relaxation in a fixed cell, 5 runs (24 atoms, 320 k-points, spin-polarised): from 78 s (1 step) to 4.0 min (5 steps) on 16 vCPUs (Intel Xeon), summing to 13 min."]}}